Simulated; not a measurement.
{"material": "amorphous SiO₂/largely crystalline HfO₂ with an oxide layer of 75% Zr and 25% Al", "family": "dipole layers between amorphous silica and largely crystalline hafnia", "design": {"dopant": "Zr", "codopant": "Al", "share": 25}, "added_cations_1e14_per_cm2": {"Al": 1.81, "Zr": 5.44}, "method": "Learned potentials made this structure. NEP89 quenched the two films, and PET-MAD relaxed them, and then, with every mass set to 25 u, melted the middle of the stack at 5000 K, held it at 3200 K for 4.5 ps, cooled it to 1400 K in 9 ps and then to 100 K, and relaxed it. r²SCAN at 500 eV (PAW, Γ point, dipole correction) then relaxed it for up to 12 steps, towards 0.12 eV/Å. Atoms tagged 0 stayed where the potentials put them, and those tagged 2 moved as one body. The undoped stacks' and crystalline oxides' values were calculated beforehand in the DFT code, with the same PAW files. A threshold shift is the vacuum step of a blank, which is the same stack with a layer of HfO₂, less this stack's.", "check_against_measurements": "This method missed its check: for six elements, differences between mean shifts were 0.32 V off, where 0.25 was allowed and predicting no change gives 0.44. That supports a large change's direction, and not its size. The other quantities are unchecked. Measured with Al alone, in other stacks: +40 mV for each 10¹⁴/cm² (Suarez-Segovia et al., IEEE Electron Device Letters), and +0.12 V for 0.56 nm of its oxide (Zheng et al., IEEE Transactions on Electron Devices, 2022). No measured shift was compared for Zr.", "limits": "There is no silicon channel, gate metal or fixed charge, and the layer was put at the interface by hand. The potentials have no explicit long-range electrostatics. PET-MAD's energies favour large dipoles more than r²SCAN's do, so it probably exaggerates differences between layers. The slab's free faces can set its gap. The melt's height is fixed by an assumed volume for each oxide, which the added thickness mostly repeats.", "note": "This is one small glass. Its step scatters from glass to glass by 0.6 to 1.2 V, depending on the layer, so only the mean of many is a prediction. A state's shares are as the DFT code divides it among the atoms, and another division would give other shares.", "zero_of_the_shifts": "The blank only adds HfO₂ to HfO₂, which should shift nothing, yet its vacuum step lies 0.26 ± 0.05 V from that of the stack with no layer, for an unknown cause. So the zero of these shifts is unsure by about that much, and those from the blank were mostly more negative than the measured ones. This layer's mean shift is negative from the blank and positive from the stack with no layer, so the calculation doesn't show which way it moves a threshold.", "threshold_shift_of_all_cells_V": {"mean": -0.049, "standard_error": 0.066, "cells": 128, "mean_from_the_stack_with_no_layer": 0.216}, "r2SCAN": {"vacuum_step_hafnia_less_silica_eV": -0.863, "slab_gap_eV": 3.701, "highest_filled_state_shares": {"O": 0.94, "Si": 0.0, "Hf": 0.05, "Al": 0.0, "Zr": 0.0}, "lowest_empty_state_shares": {"O": 0.34, "Si": 0.01, "Hf": 0.03, "Al": 0.0, "Zr": 0.63}, "threshold_shift_V": -0.638, "largest_force_left_eV_per_angstrom": 0.079, "dopants": {"Al": {"effective_coordination_number": 4.1, "oxygen_bond_angstrom": 1.793, "share_of_its_oxygens_on_Si": 0.56, "share_of_its_oxygens_on_Hf": 0.33}, "Zr": {"effective_coordination_number": 5.0, "oxygen_bond_angstrom": 2.057, "share_of_its_oxygens_on_Si": 0.39, "share_of_its_oxygens_on_Hf": 0.48}}, "Si_O_Si_bridges": 41, "oxygens_on_one_Si": 14, "O_O_bonds": 0}, "structure_from_the_learned_potentials": {"cell_angstrom": [10.5, 10.5, 29.0], "elements": "O Si O O O O Si O O O Si O O O Si O O Si O Si O Si O O O Si O Si Si O Si Si O O O O Si O O O O O Si O O O O O Si Si Si Si O O O O O O O O Si O O Si Si Si O O Si O Si O O Hf O Hf Hf Hf Hf O Hf O Hf Hf O O Hf O Hf O Hf O Hf O O Hf O O O Hf O Hf O O O O O O O O O O Hf O O O O O O O O O O O Hf Hf Hf O Hf O O Hf O O O O Hf O Hf O Hf O O O Al Zr O O O O O O Zr Al O Zr O O Zr O O O Zr O Zr O O", "tags": "01010000100110100100010101110100001000111101111011010101101111101001001111221122122112121211222211111221222112212122211112221221111212111222212111111111111111111111111", "positions_angstrom": [[2.121, 7.28, 5.239], [6.506, 7.198, 11.981], [10.264, 1.556, 7.974], [2.926, 3.262, 12.202], [2.691, 8.242, 7.728], [8.355, 8.876, 6.793], [4.831, 10.38, 6.122], [0.05, 10.174, 6.013], [8.106, 9.718, 10.003], [6.27, 8.581, 8.361], [0.687, 0.964, 6.75], [3.988, 9.774, 12.101], [1.595, 2.775, 9.844], [10.127, 7.461, 5.61], [4.45, 0.407, 11.07], [0.096, 8.623, 8.026], [5.405, 4.219, 6.389], [5.165, 5.366, 10.2], [1.073, 3.748, 7.579], [0.381, 2.865, 8.733], [3.674, 9.359, 5.544], [9.467, 2.858, 11.32], [3.021, 3.514, 5.716], [6.449, 5.85, 11.093], [0.8, 4.905, 5.255], [4.543, 3.21, 12.152], [7.559, 10.488, 12.606], [2.277, 3.413, 16.149], [0.868, 6.426, 5.822], [4.973, 3.842, 10.716], [1.425, 3.586, 6.003], [3.498, 0.993, 8.345], [4.831, 1.484, 5.648], [4.603, 10.494, 7.715], [7.871, 7.483, 12.779], [6.742, 6.724, 6.632], [9.913, 8.779, 6.563], [4.023, 2.496, 7.947], [5.736, 0.154, 10.125], [1.542, 5.154, 11.088], [5.301, 7.239, 13.119], [8.42, 3.489, 12.439], [6.857, 8.356, 6.875], [3.865, 6.264, 10.528], [2.493, 7.309, 12.407], [9.66, 3.419, 9.767], [5.173, 3.82, 13.482], [1.055, 6.288, 7.441], [2.34, 6.55, 11.007], [8.686, 3.417, 14.075], [1.317, 7.613, 8.331], [9.35, 8.172, 13.093], [0.813, 2.128, 5.6], [3.611, 2.582, 15.6], [2.126, 0.716, 7.493], [3.328, 0.76, 9.936], [1.912, 4.62, 15.179], [6.137, 9.443, 5.879], [9.262, 1.28, 11.118], [1.518, 7.405, 9.903], [6.562, 9.32, 9.768], [0.366, 3.082, 12.123], [3.989, 8.914, 14.619], [5.452, 5.758, 7.002], [8.65, 10.332, 11.41], [3.242, 7.932, 6.211], [4.287, 6.706, 6.395], [6.098, 8.326, 10.937], [4.372, 2.923, 6.404], [5.309, 5.519, 8.609], [1.661, 3.56, 11.281], [9.001, 4.279, 17.669], [2.228, 1.462, 18.741], [9.765, 7.996, 19.847], [2.539, 3.343, 21.74], [4.289, 4.758, 22.226], [5.462, 3.564, 15.471], [9.286, 3.442, 19.41], [4.289, 10.005, 22.239], [6.043, 5.87, 21.946], [6.384, 8.24, 19.645], [9.538, 3.34, 21.744], [0.789, 4.755, 22.226], [4.255, 5.683, 17.869], [4.706, 7.666, 16.899], [2.539, 0.618, 21.943], [2.739, 7.832, 19.739], [4.288, 8.631, 23.711], [0.735, 0.12, 18.415], [7.785, 3.382, 23.699], [4.135, 0.502, 18.64], [9.792, 1.459, 18.576], [9.54, 2.089, 23.328], [2.538, 8.592, 21.756], [4.285, 3.386, 23.697], [0.79, 10.003, 22.239], [9.653, 9.059, 18.123], [0.937, 7.011, 19.972], [5.984, 1.169, 18.126], [2.86, 8.548, 16.557], [6.993, 9.002, 17.868], [7.791, 4.755, 22.229], [0.788, 6.19, 23.757], [7.766, 9.81, 20.145], [4.29, 0.946, 23.756], [6.036, 3.345, 21.742], [6.036, 8.593, 21.756], [0.736, 4.037, 19.973], [4.682, 7.054, 19.438], [0.79, 0.945, 23.758], [0.792, 3.384, 23.697], [0.614, 9.718, 20.177], [2.539, 7.336, 23.335], [4.329, 2.092, 19.883], [7.794, 6.189, 23.76], [9.539, 0.612, 21.948], [6.041, 0.618, 21.946], [1.034, 10.001, 16.476], [7.657, 4.466, 20.124], [2.762, 4.033, 17.62], [2.58, 6.847, 17.88], [9.54, 5.868, 21.942], [9.537, 8.589, 21.755], [4.289, 6.191, 23.755], [6.054, 3.16, 19.501], [7.788, 10.003, 22.241], [6.039, 2.093, 23.327], [7.381, 6.528, 16.093], [2.577, 3.294, 19.6], [7.721, 2.064, 19.642], [5.849, 1.382, 14.878], [2.54, 2.094, 23.325], [4.518, 9.654, 20.056], [2.538, 5.87, 21.941], [4.137, 4.623, 19.866], [9.816, 6.683, 16.256], [7.871, 0.417, 18.425], [7.789, 0.944, 23.761], [9.541, 7.336, 23.335], [0.789, 8.631, 23.711], [6.041, 7.338, 23.337], [7.985, 7.124, 19.677], [7.784, 8.63, 23.713], [6.822, 8.982, 15.177], [8.666, 5.203, 16.238], [8.528, 8.409, 16.449], [1.049, 2.341, 16.219], [1.821, 7.628, 15.234], [2.559, 9.359, 18.473], [9.752, 9.257, 11.948], [4.762, 5.427, 15.758], [10.334, 6.931, 13.181], [3.922, 0.56, 14.713], [3.792, 8.286, 12.955], [9.626, 4.563, 14.743], [0.389, 0.821, 15.149], [2.012, 0.699, 14.105], [8.544, 0.17, 16.386], [0.674, 6.155, 14.806], [7.444, 3.769, 15.115], [3.803, 0.01, 16.597], [9.324, 9.079, 14.496], [7.512, 0.29, 14.584], [4.822, 1.604, 12.118], [5.692, 7.278, 15.257], [5.645, 4.001, 17.664], [9.137, 1.845, 14.346]]}, "structure_after_r2SCAN": {"cell_angstrom": [10.5, 10.5, 29.0], "elements": "O Si O O O O Si O O O Si O O O Si O O Si O Si O Si O O O Si O Si Si O Si Si O O O O Si O O O O O Si O O O O O Si Si Si Si O O O O O O O O Si O O Si Si Si O O Si O Si O O Hf O Hf Hf Hf Hf O Hf O Hf Hf O O Hf O Hf O Hf O Hf O O Hf O O O Hf O Hf O O O O O O O O O O Hf O O O O O O O O O O O Hf Hf Hf O Hf O O Hf O O O O Hf O Hf O Hf O O O Al Zr O O O O O O Zr Al O Zr O O Zr O O O Zr O Zr O O", "tags": "01010000100110100100010101110100001000111101111011010101101111101001001111221122122112121211222211111221222112212122211112221221111212111222212111111111111111111111111", "positions_angstrom": [[2.121, 7.28, 5.239], [6.548, 7.045, 11.87], [10.264, 1.556, 7.974], [2.941, 3.278, 12.143], [2.691, 8.242, 7.728], [8.355, 8.876, 6.793], [4.831, 10.38, 6.122], [0.05, 10.174, 6.013], [8.139, 9.671, 9.859], [6.27, 8.581, 8.361], [0.687, 0.964, 6.75], [4.026, 9.633, 12.061], [1.603, 2.71, 9.815], [10.127, 7.461, 5.61], [4.427, 0.302, 11.042], [0.096, 8.623, 8.026], [5.405, 4.219, 6.389], [5.153, 5.209, 10.163], [1.073, 3.748, 7.579], [0.381, 2.865, 8.733], [3.674, 9.359, 5.544], [9.494, 2.73, 11.249], [3.021, 3.514, 5.716], [6.459, 5.694, 11.007], [0.8, 4.905, 5.255], [4.547, 3.112, 12.079], [7.639, 10.35, 12.419], [2.27, 3.158, 15.861], [0.868, 6.426, 5.822], [5.0, 3.656, 10.607], [1.425, 3.586, 6.003], [3.498, 0.993, 8.345], [4.831, 1.484, 5.648], [4.603, 10.494, 7.715], [7.939, 7.314, 12.603], [6.742, 6.724, 6.632], [9.913, 8.779, 6.563], [4.023, 2.496, 7.947], [5.744, 0.09, 10.146], [1.438, 5.072, 11.014], [5.332, 7.053, 12.983], [8.384, 3.288, 12.318], [6.857, 8.356, 6.875], [3.825, 6.044, 10.525], [2.493, 7.179, 12.344], [9.66, 3.395, 9.744], [5.269, 3.722, 13.343], [1.055, 6.288, 7.441], [2.306, 6.423, 10.956], [8.694, 3.171, 13.94], [1.317, 7.613, 8.331], [9.423, 7.985, 12.88], [0.813, 2.128, 5.6], [3.609, 2.348, 15.294], [2.126, 0.716, 7.493], [3.317, 0.692, 9.923], [1.948, 4.396, 14.911], [6.137, 9.443, 5.879], [9.413, 1.147, 10.99], [1.539, 7.359, 9.886], [6.587, 9.278, 9.76], [0.372, 2.972, 12.091], [4.014, 8.668, 14.492], [5.452, 5.758, 7.002], [8.757, 10.211, 11.258], [3.242, 7.932, 6.211], [4.287, 6.706, 6.395], [6.145, 8.217, 10.874], [4.372, 2.923, 6.404], [5.309, 5.519, 8.609], [1.648, 3.495, 11.25], [9.028, 3.98, 17.442], [2.191, 1.137, 18.475], [9.706, 7.647, 19.564], [2.52, 2.949, 21.462], [4.271, 4.363, 21.948], [5.49, 3.29, 15.329], [9.288, 3.085, 19.155], [4.27, 9.61, 21.962], [6.025, 5.475, 21.668], [6.344, 7.896, 19.351], [9.519, 2.945, 21.466], [0.77, 4.36, 21.948], [4.223, 5.359, 17.66], [4.708, 7.431, 16.745], [2.52, 0.223, 21.666], [2.674, 7.488, 19.47], [4.269, 8.236, 23.433], [0.713, -0.213, 18.17], [7.766, 2.988, 23.421], [4.108, 0.179, 18.4], [9.788, 1.141, 18.32], [9.521, 1.694, 23.05], [2.52, 8.197, 21.478], [4.267, 2.991, 23.419], [0.771, 9.609, 21.962], [9.633, 8.761, 17.861], [0.873, 6.658, 19.664], [5.973, 0.833, 17.911], [2.859, 8.29, 16.323], [6.99, 8.686, 17.584], [7.772, 4.361, 21.952], [0.77, 5.795, 23.479], [7.764, 9.423, 19.872], [4.271, 0.552, 23.478], [6.017, 2.951, 21.464], [6.018, 8.198, 21.478], [0.724, 3.681, 19.723], [4.63, 6.708, 19.225], [0.771, 0.551, 23.48], [0.773, 2.989, 23.419], [0.597, 9.343, 19.907], [2.521, 6.942, 23.057], [4.295, 1.748, 19.636], [7.776, 5.795, 23.482], [9.52, 0.218, 21.67], [6.022, 0.223, 21.668], [1.029, 9.732, 16.228], [7.634, 4.092, 19.848], [2.746, 3.722, 17.352], [2.566, 6.527, 17.61], [9.522, 5.473, 21.664], [9.518, 8.194, 21.477], [4.27, 5.796, 23.477], [6.054, 2.775, 19.263], [7.769, 9.608, 21.964], [6.021, 1.699, 23.049], [7.395, 6.267, 15.903], [2.556, 2.945, 19.329], [7.727, 1.693, 19.424], [5.856, 1.148, 14.702], [2.521, 1.699, 23.048], [4.508, 9.307, 19.785], [2.519, 5.475, 21.663], [4.115, 4.266, 19.602], [9.825, 6.428, 16.039], [7.866, 0.08, 18.188], [7.771, 0.55, 23.483], [9.522, 6.941, 23.057], [0.771, 8.236, 23.433], [6.022, 6.944, 23.059], [7.93, 6.766, 19.37], [7.766, 8.235, 23.435], [6.862, 8.708, 14.902], [8.678, 4.947, 16.049], [8.549, 8.134, 16.189], [1.045, 2.094, 15.915], [1.799, 7.392, 15.014], [2.538, 9.048, 18.232], [9.823, 9.077, 11.737], [4.778, 5.174, 15.598], [10.377, 6.72, 12.945], [3.917, 0.338, 14.468], [3.837, 8.094, 12.837], [9.646, 4.326, 14.553], [0.4, 0.536, 14.891], [2.016, 0.431, 13.844], [8.538, -0.1, 16.164], [0.682, 5.908, 14.583], [7.475, 3.526, 14.991], [3.764, -0.211, 16.361], [9.4, 8.879, 14.278], [7.506, 0.052, 14.406], [4.712, 1.484, 12.125], [5.691, 7.028, 15.124], [5.634, 3.65, 17.429], [9.133, 1.6, 14.166]]}, "run_times": ["melt and quench of 2 cells with the learned potential PET-MAD, 64 runs (167 atoms): 2,811 to 7,148 s each on 4 vCPUs (AMD EPYC, Intel Xeon).", "r²SCAN relaxation, 128 runs (167 atoms): 130 to 963 s each on 16 vCPUs (AMD EPYC, Intel Xeon).", "HSE06 single point, 4 runs (167 atoms): 444 to 1,041 s each on 16 vCPUs (AMD EPYC, Intel Xeon)."]}